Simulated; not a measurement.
{"formula": "Ag4HgCl8", "space_group": "P-1", "property": "band gap", "method": {"name": "HSE06, without phonons or spin–orbit coupling", "program": "dft", "known_error": "We have no test on such magnets, and in our tests on 44 magnetic insulators of 3d metals HSE06 missed the measured gap by 0.7 eV on average."}, "notes": ["Whether the gap is direct is judged in the zone of the magnetic cell, which is twice as large as the crystal's primitive cell and folds its bands.", "HSE06 with spin–orbit coupling isn't set up here for magnets.", "Spin–orbit coupling, which is left out, may change this gap.", "The remaining notes are on the crystal's structure and ground state.", "Without a U, r²SCAN+rVV10 can turn an insulating oxide or halide with moments into a metal.", "r²SCAN+rVV10 can give a metal moments that are too large, or that the real one lacks, and can choose the wrong order."], "caution": "The crystal's structure or ground state is in some doubt; see the notes after the results.", "structure": {"cell": {"a": 7.585, "b": 7.643, "c": 7.613, "alpha": 93.45, "beta": 118.29, "gamma": 117.98}, "sites": [["Ag", "1a", 0, 0, 0], ["Ag", "1c", 0, 0.5, 0], ["Ag", "1d", 0.5, 0, 0], ["Ag", "1e", 0.5, 0.5, 0], ["Hg", "1b", 0, 0, 0.5], ["Cl", "2i", 0.047, 0.7588, 0.7831], ["Cl", "2i", 0.0457, 0.7935, 0.2946], ["Cl", "2i", 0.4729, 0.7012, 0.2405], ["Cl", "2i", 0.491, 0.2581, 0.2064]], "relaxed_in": "r²SCAN+rVV10", "starting_structure": "a calculated one from the Alexandria database"}, "values": {"band_gap_eV": 0.72, "gap_type": "indirect", "least_direct_gap_eV": 0.85, "band_gap_with_spin_orbit_eV": null, "sizes_of_the_largest_moments_within_atomic_spheres_μB": {"Ag": 0.41, "Cl": 0.25}}, "ground_state": {"method": "r²SCAN+rVV10", "program": "dft", "energy_above_hull_meV_per_atom": 45, "band_gap_eV": 0.0, "band_gap_with_spin_orbit_eV": 0.0, "magnetic_order": "antiferromagnetic", "kind_of_order_is_decided_in_this_method": false}, "notes_on_the_results": {"notes": ["The structure was relaxed as a metal's, since r²SCAN+rVV10 leaves it no gap.", "The remaining notes are on the crystal's structure and ground state.", "The crystal's strongest bonds, judged by their lengths, formed layers before its relaxation, and now form a three-dimensional network.", "The magnetic order is undecided, since the lowest states are too close to rank with confidence."]}, "run_times": {"this_property": ["HSE06 single point with band energies, 3 runs (26 atoms, 18 k-points, spin-polarised): from 2.2 min (bands at 7 k-points) to 2.4 min (bands at 10 k-points) on 32 vCPUs (Intel Xeon), summing to 7.0 min.", "PBEsol+U single point, 2 runs (26 atoms, 4 k-points, spin-polarised): 29 s each on 4 vCPUs (Intel Xeon).", "PBEsol+U search for the lowest filling of the orbitals (26 atoms, 4 k-points, spin-polarised, light settings): 25 s on 4 vCPUs (Intel Xeon).", "Together these used 3.8 vCPU-hours."]}}